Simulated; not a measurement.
{"fragment": "CH3CC", "formula": "C3H3", "face": "Ni₂Al₃(10-11)", "about": "Part of a network of reactions for the thermal atomic layer deposition of Ni2Al3 on itself. The slab was cut from the crystal at rev-vdW-DF2's lattice (a = 4.023, c = 4.895 Å), and is 8.5 Å thick, with its lowest 56% of atoms held and Al outermost. In rev-vdW-DF2 it had the lowest surface energy of 27 endings of 9 low-index faces that aren't polar, each in its smallest cell, at chemical potentials midway between those of the film's equilibria with its two neighbouring solids. In rev-vdW-DF2's tests of this slab with Cl, CO and an adatom, a finer k-mesh than the energies' moved an energy of adsorption by up to 0.01 eV (0.9%), a wider cell (where the site was the same) by 0.01 eV (0.9%), and more held layers by 0.04 eV (2.9%), where the percentages are of those energies' mean size.", "method": "Plane-wave PAW DFT. rev-vdW-DF2 made the structures and vibrations, from starts that learned potentials proposed, and r²SCAN+rVV10, optB88-vdW and RPBE are single points on those structures. optB88-vdW is close kin to rev-vdW-DF2, so their agreement shows little, and RPBE has no dispersion, so it binds large fragments too weakly. A star marks what is adsorbed. Each fragment is alone in its cell on a clean face, where a film that grows is crowded and rough. Energies are electronic, with no zero-point energy unless they say so. The slab is Al60Ni30, with its lowest 50 atoms held, in a cell of 1.21 nm² by 25 Å, with a dipole correction. Its k-mesh is 2×2 shifted for structures and 3×3 for energies, which are extrapolated from a Gaussian smearing of 0.2 eV. Each energy had a search for lower electronic states. rev-vdW-DF2's also tested for a magnet, and the other methods have spin only where it found one. Free molecules and solids were relaxed in rev-vdW-DF2 too, in cells and meshes of their own, and each method has one cutoff for them and the slab. Atoms count as bonded within 1.22 times the sum of their covalent radii plus 0.1 Å, and hollows of different stacking aren't told apart. Wavenumbers are with the slab held still, so by the reduced mass the stretch of a bond to one of its atoms is too low, by up to about half where that atom is much the lighter.", "search": "The learned potential PET-MAD relaxed 112 starts, which were made by docking it at random sites. It then tried 64 changes to the lowest. Another learned potential relaxed 144 more starts. DFT relaxed 4 of the proposed structures.", "known_errors": ["Against 9 binding energies of H, O and small molecules on Ru, Rh and Ir, derived from measurements, the mean absolute error was 0.33 eV (29% of the mean size) in rev-vdW-DF2, 0.49 (43%) in r²SCAN+rVV10, 0.33 (29%) in optB88-vdW and 0.29 (25%) in RPBE. In rev-vdW-DF2, all of them were too strong. RPBE's error is mostly that of NH₃ and two alkanes, which it binds too weakly or not at all. In rev-vdW-DF2, 7 differences between them of over 0.2 eV (0.61 on average) were 25% off, and 100% had the right sign. So rev-vdW-DF2 missed our pass mark (0.2 eV and 25%, with differences under 50% off and 85% right in sign). Trends between faces are barely tested. No measured case had a halogen, a precursor or a large ligand, or was on Mo or a compound.", "A random 75 early fragments were searched again, about three times as hard and from another seed. In rev-vdW-DF2 that found a state over 0.1 eV lower (3% of a mean formation energy) in 6 of them, by at most 0.8 eV. The larger ones among them had had about 50 to 65 starts on PET-MAD, where later ones have 112."], "formation_energy_eV": {"reaction": "3 CH4(g) → CH3CC* + 4.5 H2(g)", "rev-vdW-DF2": 3.07, "r²SCAN+rVV10": 3.4, "optB88-vdW": 2.98, "RPBE": 3.86, "range": "0.88 eV, 26% of their mean size (0.42 eV without RPBE)", "signs": "agree"}, "in_rev-vdW-DF2": {"bonded": "C to 3 Al; C to 2 Al", "bonds_to_the_slab_Å": {"C1–Al(s)": [1.94, 2.08, 2.2], "C2–Al(s)": [2.0, 2.38]}, "own_bonds_Å": {"C1–C2": 1.39, "C2–C3": 1.5, "C3–H4": 1.1, "C3–H5": 1.1, "C3–H6": 1.1}, "bader_charge_e": -2.4, "bader_charges_e": {"C1": -1.69, "C2": -0.77, "C3": 0.02, "H4": 0.0, "H5": 0.03, "H6": 0.0}, "work_function_eV": {"clean": 3.87, "with_it": 3.75}, "largest_move_of_a_slab_atom_Å": 0.49, "wavenumbers_cm-1": "90 151 178 288 305 333 427 559 912 960 1059 1326 1354 1410 1419 2901 2955 2985", "poses_and_their_eV_above_it_on_the_structures_mesh": [["C to 3 Al; C to 2 Al", 0.0], ["C to 3 Al; C to 2 Al", 0.2], ["C to 4 Al and 1 Ni; C to 2 Al", 0.54], ["C to 4 Al and 1 Ni; C to 2 Al", 0.61]], "structure_Å": "C1 0.00 0.00 1.01; C2 1.00 0.70 1.67; C3 1.60 0.35 2.99; H4 1.47 -0.72 3.25; H5 1.10 0.95 3.77; H6 2.67 0.61 3.04; Al(s) -1.33 1.13 -0.12; Al(s) 1.78 -0.71 -0.08; Al(s) -0.84 -1.53 0.16; Al(s) 1.32 2.06 0.24"}, "run_times": ["a search for a fragment's poses with the learned potential PET-MAD (96 atoms): 495 s on 16 vCPUs (AMD EPYC).", "relaxations with a learned potential, and not DFT (96 atoms): 14 s on one shared H100.", "rev-vdW-DF2 relaxation of a slab, 5 runs (90 to 96 atoms): 31 to 342 s each on 16 vCPUs (AMD EPYC, Intel Xeon).", "rev-vdW-DF2 single point on a slab, with a search for lower electronic states, 3 runs (90 to 96 atoms): 43 to 650 s each on 16 vCPUs (AMD EPYC, Intel Xeon).", "r²SCAN+rVV10 single point on a slab, with a search for lower electronic states, 2 runs (90 to 96 atoms): 135 to 138 s each on 16 vCPUs (AMD EPYC).", "optB88-vdW single point on a slab, with a search for lower electronic states, 2 runs (90 to 96 atoms): 32 to 46 s each on 16 vCPUs (AMD EPYC).", "RPBE single point on a slab, with a search for lower electronic states, 2 runs (90 to 96 atoms): 42 to 169 s each on 16 vCPUs (AMD EPYC, Intel Xeon).", "rev-vdW-DF2 force constants of an adsorbate by finite differences in the DFT code (96 atoms): 808 s on 16 vCPUs (Intel Xeon)."]}